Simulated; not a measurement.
{"formula": "Y2MoCrC3", "space_group": "Cm", "property": "orbital make-up of the electronic states", "method": {"name": "r²SCAN, with Löwdin's projections of the states", "program": "our DFT code", "known_error": "In our tests on 61 crystals, our DFT code and VASP agreed within 0.05 eV on a centre and 1 point on a share nine times in ten, but another choice of orbitals often changes a share by 10 to 60% of itself, and typically moves a centre by 0.1 eV, or by 0.3 for an early metal's d and 0.7 for a metal's p."}, "notes": ["Our DFT code projects the states on free atoms' orbitals, made orthogonal by Löwdin's method, and our own script averages over energy, so counts and shares are approximate.", "A shell's centre is the mean energy of the middle 80% of its filled states, over all its element's atoms, and its marks are the means around their 10% and 90% points. Its count includes its share of the bonds, so a formally empty shell has one too.", "Energies are from the Fermi level, and states are counted down to −17 eV. A shell may have gaps between its marks, so its centre is a mean and needn't be a level. Weight in a distant band can pull a mark far out, and the centre too.", "Densities of states are of both spins, and are converged to about 5%, except beside narrow peaks and in dips. Those at the Fermi level are averaged over about 0.1 eV, so beside a steep edge they take in its tail.", "The rest of the states lies in shells that aren't named, such as most elements' outer s, or in no orbital, as between the atoms. Most metals' empty p shells aren't projected on, so their neighbours' counts and shares take in part of that weight.", "The d shell of Y is wide enough to take in part of the neighbours' states, so its weight in the filled states and at the Fermi level can be too high.", "The remaining notes are on the crystal's structure and ground state.", "r²SCAN puts the magnetic metals Cr, Fe and Co too low in energy beside many of their compounds, so one that has been made can seem unstable, most of all where that element is among its competing phases.", "r²SCAN can give a metal moments that are too large, or that the real one lacks, and can choose the wrong order."], "structure": {"cell": {"a": 10.887, "b": 3.409, "c": 5.61, "beta": 106.44}, "sites": [["Y", "2a", 0, 0, 0], ["Y", "2a", 0.2163, 0, 0.6375], ["Mo", "2a", 0.4531, 0, 0.4383], ["Cr", "2a", 0.7615, 0, 0.205], ["C", "2a", 0.3171, 0, 0.0879], ["C", "2a", 0.6101, 0, 0.3141], ["C", "2a", 0.8793, 0, 0.5555]], "relaxed_in": "r²SCAN", "starting_structure": "a calculated one from the Open Quantum Materials Database"}, "values": {"filled_shells": {"Y 4d": {"electrons_per_atom": 2.0, "centre_eV": null, "lower_mark_eV": null, "upper_mark_eV": -0.5}, "Mo 4d": {"electrons_per_atom": 5.0, "centre_eV": -3.43, "lower_mark_eV": null, "upper_mark_eV": -0.7}, "Cr 3d": {"electrons_per_atom": 5.0, "centre_eV": -2.56, "lower_mark_eV": -6.3, "upper_mark_eV": -0.4}, "C 2p": {"electrons_per_atom": 3.2, "centre_eV": -3.57, "lower_mark_eV": -5.1, "upper_mark_eV": -1.8}}, "states_at_the_fermi_level_per_eV_per_atom": 0.41, "mean_states_per_eV_per_atom_in_ranges_from_the_fermi_level": {"−1.5 to 0 eV": 0.54, "−0.3 to 0 eV": 0.45, "0 to 0.3 eV": 0.39, "0 to 1.5 eV": 0.48}, "shares_at_the_fermi_level_percent": {"Cr 3d": 36, "Y 4d": 25, "Mo 4d": 22, "C 2p": 12, "the rest": 5}, "states_at_the_fermi_level_per_eV_per_atom_of_its_element": {"Y 4d": 0.36, "Mo 4d": 0.63, "Cr 3d": 1.02, "C 2p": 0.11}}, "ground_state": {"method": "r²SCAN", "program": "our DFT code", "energy_above_hull_meV_per_atom": 30, "magnetic_order": "ferromagnetic"}, "notes_on_the_results": {"notes": ["Part of Y 4d lies far down, among the s bands, which pull its lower mark down to −9.3 eV, and can pull its centre too, which comes out at −3.00 eV, so neither is given as a value.", "Part of Mo 4d lies far down, among the s bands, which pull its lower mark down to −8.0 eV, so that isn't given as a value.", "Within 1.5 eV of the Fermi level the density of states, per eV and atom and averaged over about 0.1 eV, is highest (0.84) at −1.15 eV. It stays above half of that from −1.38 to −0.48 eV. Within 1.5 eV of the Fermi level it is lowest (0.34) at the lower end of that range."]}, "run_times": {"this_property": ["Our DFT code, r²SCAN single point with density of states (7 atoms, 847 k-points, 4,800-point k-mesh for the density of states, spin-polarised): 2.3 min on 16 vCPUs (AMD EPYC)."]}}